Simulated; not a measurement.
{"formula": "Sr2CaNbO6", "space_group": "P2_1/c", "property": "magnetic ground state among collinear orders", "method": {"name": "r²SCAN", "program": "dft", "known_error": "On oxides and halides that come out as metals without a U in our tests, it told rightly whether a magnet has a net moment or is an antiferromagnet in 25 of 44, and gave moments to 32 of 38 that have no magnetic order. Its competing phases and elements may have used any of our builds. Put on one zero, their energies agreed within 0.13 meV per atom in nine of ten, but about one magnetic run in fifty ended in another state."}, "notes": ["The moments are spins alone, and a site's is that within a sphere whose radius is about 0.4 of its atom's shortest bond.", "A label such as O1 counts that element's sites, in the structure's order.", "r²SCAN can give a metal moments that are too large, or that the real one lacks, and can choose the wrong order."], "caution": "Some of these results are doubtful; see the notes after them.", "structure": {"cell": {"a": 5.803, "b": 5.983, "c": 10.068, "beta": 124.86}, "sites": [["Sr", "4e", 0.2311, 0.0488, 0.7458], ["Ca", "2a", 0, 0, 0], ["Nb", "2d", 0.5, 0, 0.5], ["O", "4e", 0.1828, 0.1898, 0.4565], ["O", "4e", 0.259, 0.7303, 0.4458], ["O", "4e", 0.3628, 0.0339, 0.2695]], "relaxed_in": "r²SCAN", "starting_structure": "a calculated one from the Alexandria database"}, "values": {"magnetic_order": "ferromagnetic", "kind_of_order_is_decided_in_this_method": false, "net_moment_μB_per_formula_unit": 1.0, "magnetisation_T": 0.081, "site_moments_μB": {"Nb": -0.03, "O1": 0.08, "O2": 0.22, "O3": 0.2}, "spin_polarisation_at_fermi_level_percent": -100, "whole_band_gap_of_the_insulating_spin_eV": 4.47, "list_of_orders": [{"order": "parallel spins", "energy_meV_per_magnetic_atom": 0}, {"order": "spins opposed in half of the O2–O3 pairs at 3.19 Å and half at 3.35 Å", "energy_meV_per_magnetic_atom": 3.0}, {"order": "spins opposed in all of the O2–O3 pairs at 3.19 Å and all at 3.35 Å", "energy_meV_per_magnetic_atom": 3.7}, {"order": "spins opposed in all of the O2–O3 pairs at 3.19 Å and none at 3.35 Å", "energy_meV_per_magnetic_atom": 4.2}]}, "ground_state": {"method": "r²SCAN", "program": "dft", "energy_above_hull_meV_per_atom": 95}, "notes_on_the_results": {"notes": ["By their coarse meshes of k-points, the list's energies can be several meV off.", "The polarisation is averaged over about 0.1 eV, and is negative since it favours the minority spin.", "The magnetic order is undecided, since the lowest states are too close to rank with confidence. One of them has a net moment of 0.5 μB per formula unit, and the values are for another.", "This is the lowest state found from 18 collinear starts. The list's distances and energies, per magnetic atom, are from rougher runs with fewer k-points, on the structure relaxed from parallel spins. With the full k-points, and relaxed only where that promised a gain, the best other state lies 3.0 meV per magnetic atom higher. The list leaves out further states, from +5.2 up. The atoms that count as magnetic here are 2/3 of the O.", "It is a half-metal, with its gap in the majority spin. The crystal's carriers and moments are those of holes in its anions' p bands. A functional without exact exchange spreads such holes too far, and so can a hybrid on the same symmetric structure. A real crystal would probably trap them, on single anions or in bonds between two, and not be a magnetic metal."]}}